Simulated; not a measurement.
{"formula": "La2Ag3InGa4", "space_group": "P-4m2", "property": "Bader charges", "method": {"name": "r²SCAN, with Bader's analysis of the density", "program": "our DFT code", "known_error": "In our tests on over 100 crystals, our DFT code's and VASP's mean charges of an element differed by 0.01 e in the median, and by about 0.3 e at most, in perchlorates, where our DFT code's match a calculation with all the electrons."}, "notes": ["Sites are numbered by element in the order of the structure's list, and are given only where an element's atoms differ by 0.05 e or more.", "A Bader charge is not an oxidation state: in a salt it's usually smaller, and in an alloy it also counts how the atoms share the space.", "Our own script averages the atoms' charges, and gives any maximum of the density on a bond between two like atoms of a non-metal or metalloid to those atoms.", "Electrons between the atoms, as in an electride, count as an atom's unless the density has a maximum there."], "values": {"mean_charges_e": {"La": 1.54, "Ag": -0.73, "In": -0.08, "Ga": -0.2}, "charges_of_unlike_sites_e": {"Ag1": -0.55, "Ag2": -0.82, "Ga1": -0.05, "Ga2": -0.05, "Ga3": -0.36}, "mean_basin_volumes_Å3": {"La": 23.7, "Ag": 22.6, "In": 23.2, "Ga": 19.5}}, "structure": {"cell": {"a": 4.429, "c": 11.021}, "sites": [["La", "2g", 0, 0.5, 0.2584], ["Ag", "1a", 0, 0, 0], ["Ag", "2g", 0, 0.5, 0.6258], ["In", "1b", 0.5, 0.5, 0], ["Ga", "1c", 0.5, 0.5, 0.5], ["Ga", "1d", 0, 0, 0.5], ["Ga", "2g", 0, 0.5, 0.8543]], "relaxed_in": "r²SCAN", "starting_structure": "a calculated one from the Alexandria database"}, "ground_state": {"method": "r²SCAN", "program": "our DFT code", "energy_above_hull_meV_per_atom": 42, "magnetic_order": "none"}, "run_times": {"this_property": ["Our DFT code, r²SCAN single point with Bader charges (10 atoms, 384 k-points): 46 s on 4 vCPUs (AMD EPYC)."]}}